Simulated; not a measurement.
{"formula": "Bi4As2Se3", "space_group": "P-3m1", "property": "orbital make-up of the electronic states", "method": {"name": "r²SCAN+rVV10, with Löwdin's projections of the states", "program": "our DFT code", "known_error": "In our tests on 61 crystals, our DFT code and VASP agreed within 0.05 eV on a centre and 1 point on a share nine times in ten, but another choice of orbitals often changes a share by 10 to 60% of itself, and typically moves a centre by 0.1 eV, or by 0.3 for an early metal's d and 0.7 for a metal's p."}, "notes": ["Our DFT code projects the states on free atoms' orbitals, made orthogonal by Löwdin's method, and our own script averages over energy, so counts and shares are approximate.", "A shell's centre is the mean energy of the middle 80% of its filled states, over all its element's atoms, and its marks are the means around their 10% and 90% points. Its count includes its share of the bonds, so a formally empty shell has one too.", "Energies are from the valence-band top, and states are counted down to −17 eV. A shell may have gaps between its marks, so its centre is a mean and needn't be a level. Weight in a distant band can pull a mark far out, and the centre too.", "The shares of the highest filled and the lowest empty state are means over any states that are degenerate with them. Those within 0.3 eV can differ, since a flatter band nearby can outweigh that state.", "The rest of the states lies in shells that aren't named, such as most elements' outer s, or in no orbital, as between the atoms.", "These states are calculated without spin–orbit coupling, which would split Bi 6p and Se 4p, and could mix or swap the make-up of the band edges.", "The remaining notes are on the crystal's structure and ground state.", "Without spin–orbit coupling, the gap in r²SCAN+rVV10 of a compound of Pb, Bi or Po can be far wider than the real one, as it is in PbTe and Bi₂Te₃.", "With spin–orbit coupling a gap in r²SCAN+rVV10 is usually too narrow, so it needn't be nearer the real one than the gap without."], "values": {"filled_shells": {"Bi 6s": {"electrons_per_atom": 1.9, "centre_eV": -10.56, "lower_mark_eV": -13.4, "upper_mark_eV": -4.0}, "Bi 6p": {"electrons_per_atom": 2.5, "centre_eV": null, "lower_mark_eV": null, "upper_mark_eV": -1.5}, "As 4s": {"electrons_per_atom": 1.7, "centre_eV": -10.26, "lower_mark_eV": -12.5, "upper_mark_eV": -6.3}, "As 4p": {"electrons_per_atom": 3.8, "centre_eV": -2.34, "lower_mark_eV": null, "upper_mark_eV": -0.5}, "Se 4p": {"electrons_per_atom": 4.5, "centre_eV": -2.57, "lower_mark_eV": -5.1, "upper_mark_eV": -0.7}}, "shares_within_0.3_eV_of_the_valence_band_top_percent": {"Se 4p": 42, "As 4p": 36, "Bi 6s": 12, "Bi 6p": 7, "the rest": 2}, "shares_within_0.3_eV_of_the_conduction_band_bottom_percent": {"Bi 6p": 71, "As 4s": 12, "Se 4p": 5, "As 4p": 2, "Bi 6s": 1, "the rest": 10}, "shares_of_the_highest_filled_state_percent": {"Se 4p": 61, "As 4p": 16, "Bi 6s": 15, "Bi 6p": 4, "the rest": 3}, "shares_of_the_lowest_empty_state_percent": {"Bi 6p": 70, "As 4s": 16, "the rest": 13}}, "structure": {"cell": {"a": 4.174, "c": 16.699}, "sites": [["Bi", "2c", 0, 0, 0.3271], ["Bi", "2d", "1/3", "2/3", 0.1155], ["As", "2d", "1/3", "2/3", 0.7899], ["Se", "1a", 0, 0, 0], ["Se", "2d", "1/3", "2/3", 0.4187]], "relaxed_in": "r²SCAN+rVV10", "starting_structure": "a calculated one from the Alexandria database"}, "ground_state": {"method": "r²SCAN+rVV10", "program": "our DFT code", "energy_above_hull_meV_per_atom": 30, "magnetic_order": "none"}, "notes_on_the_results": {"notes": ["Part of Bi 6p lies far down, among the s bands, which pull its lower mark down to −10.2 eV, and can pull its centre too, which comes out at −3.74 eV, so neither is given as a value.", "Part of As 4p lies far down, among the s bands, which pull its lower mark down to −6.9 eV, so that isn't given as a value."]}, "run_times": {"this_property": ["Our DFT code, r²SCAN+rVV10 single point with density of states (9 atoms, 192 k-points, 900-point k-mesh for the density of states): 16 s on 16 vCPUs (AMD EPYC)."]}}